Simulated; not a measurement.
{"formula": "K2PtBr6", "space_group": "Fm-3m", "property": "electronic permittivity and Born charges", "method": {"name": "HSE06 perturbation theory, with the ions held, on the structure from r²SCAN+rVV10", "program": "dft", "known_error": "In our tests of HSE06 on 19 crystals without moments, the electronic permittivity was typically 2% from the measured one, and at worst 35% too low."}, "notes": ["The indices and the reflectance, at normal incidence, hold well below the gap and above the vibrations, and the polarisability is by Clausius and Mossotti's relation.", "Tensors have x along a and y in the plane of a and b, and a Born tensor is that of the atom at its site's listed position, with a row for each direction of the field.", "The values leave out spin–orbit coupling.", "The remaining notes are on the crystal's structure and ground state.", "In our tests on compounds of Rh, Ir, Pd, Pt or Au with oxygen or a halogen, the gap in r²SCAN+rVV10 was typically 30 to 50% narrower than HSE06's, which may itself be too wide."], "caution": "Some of these results are doubtful; see the notes after them.", "structure": {"cell": {"a": 10.227}, "sites": [["K", "8c", 0.25, 0.25, 0.25], ["Pt", "4a", 0, 0, 0], ["Br", "24e", 0.2422, 0, 0]], "relaxed_in": "r²SCAN+rVV10", "starting_structure": "a measured one from the Crystallography Open Database"}, "values": {"electronic_permittivity": 3.85, "refractive_index": 1.96, "principal_refractive_indices": [1.963, 1.963, 1.963], "birefringence": 0.0, "reflectance_below_the_gap": 0.106, "electronic_polarisability_Å3_per_formula_unit": 31.1, "electronic_permittivity_tensor": [[3.85, 0, 0], [0, 3.85, 0], [0, 0, 3.85]], "born_charges_e": [{"site": "K", "mean": 1.28}, {"site": "Pt", "mean": 1.21}, {"site": "Br", "mean": -0.63, "tensor": [[-1.52, 0, 0], [0, -0.18, 0], [0, 0, -0.18]]}]}, "ground_state": {"method": "r²SCAN+rVV10", "program": "dft", "energy_above_hull_meV_per_atom": 0, "magnetic_order": "none"}, "notes_on_the_results": {"notes": ["Where the gap without exact exchange is narrow or closed, as it is here, HSE06's electronic permittivity can be far off.", "The structure's stability wasn't tested in HSE06. In r²SCAN+rVV10 a vibration at Γ is imaginary, at 27i cm⁻¹."]}, "run_times": {"this_property": ["HSE06 single point (9 atoms, 3×3×3 k-mesh): 10 s on 16 vCPUs (Intel Xeon).", "HSE06 DFPT permittivity and Born charges with their ground state (9 atoms, 3×3×3 k-mesh, further k-points of its own for the field's response): 90 s on 16 vCPUs (Intel Xeon).", "Together these used 27 vCPU-minutes."]}}